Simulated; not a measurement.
{"formula": "(NH4)6Sb4(SO4)3F12", "space_group": "P3", "property": "the electronic and static permittivities, Born charges and optical vibrations at Γ", "method": {"name": "the dielectric response, starting from the crystal as relaxed in PBE", "program": "our DFT code", "run_in": "PBE", "as_run": ["Our DFT code calculated the response to a field and the vibrations at Γ by perturbation theory in PBE, for the relaxed crystal."], "by_quantity": ["birefringence: PBE, of the electrons alone, at long wavelengths; in size", "refractive index: PBE, of the electrons alone, at long wavelengths"], "in_general": "Perturbation theory gives the electronic permittivity and, except in most magnets, the Born charges. Where it can't take the ground state's functional, another stands in. Harmonic vibrations give the ions' part. Against measurements, r²SCAN's electronic permittivity was typically 5% off (HSE06's 2%), at worst 31% high or 66% low, and the top frequency 3%. Across 120 crystals, r²SCAN's static permittivity was typically 4% off below 20, and 21% above. Our DFT code gives the electrons' response and force constants. A repeat uses VASP. Our own scripts take slopes where runs give only forces or Berry phases, impose symmetry and sum rules, find the modes, and apply Gonze and Lee's formulas."}, "notes": ["Our DFT code calculated the response to a field and the vibrations at Γ by perturbation theory in PBE, for the relaxed crystal."], "structure": {"cell": {"a": 17.645, "c": 7.676}, "sites": [["N", "3d", 0.0361, 0.2808, 0], ["N", "3d", 0.0723, 0.4821, 0.6808], ["N", "3d", 0.1114, 0.7333, 0.4725], ["N", "3d", 0.2633, 0.2188, 0.7935], ["N", "3d", 0.3911, 0.1085, 0.3549], ["N", "3d", 0.4475, 0.39, 0.1653], ["H", "3d", 0.006, 0.5628, 0.1721], ["H", "3d", 0.044, 0.2547, 0.1143], ["H", "3d", 0.0139, 0.792, 0.7616], ["H", "3d", 0.0633, 0.2645, 0.8966], ["H", "3d", 0.0714, 0.4797, 0.5446], ["H", "3d", 0.0644, 0.671, 0.509], ["H", "3d", 0.0838, 0.542, 0.7274], ["H", "3d", 0.0681, 0.3488, 0.0144], ["H", "3d", 0.1201, 0.4698, 0.7257], ["H", "3d", 0.0796, 0.7694, 0.4523], ["H", "3d", 0.1409, 0.7325, 0.3572], ["H", "3d", 0.1575, 0.7612, 0.571], ["H", "3d", 0.2551, 0.1595, 0.7512], ["H", "3d", 0.2717, 0.2239, 0.9285], ["H", "3d", 0.2862, 0.0297, 0.9767], ["H", "3d", 0.3177, 0.2686, 0.7299], ["H", "3d", 0.3348, 0.1086, 0.3169], ["H", "3d", 0.3893, 0.0513, 0.3162], ["H", "3d", 0.3877, 0.3321, 0.1735], ["H", "3d", 0.3962, 0.1131, 0.4891], ["H", "3d", 0.4457, 0.1612, 0.3021], ["H", "3d", 0.4216, -0.0116, 0.7229], ["H", "3d", 0.488, 0.3934, 0.2675], ["H", "3d", 0.478, 0.3939, 0.0483], ["Sb", "1a", 0, 0, -0.0135], ["Sb", "1b", "1/3", "2/3", 0.4819], ["Sb", "1c", "2/3", "1/3", 0.3752], ["Sb", "3d", 0.0237, 0.1598, 0.5165], ["Sb", "3d", 0.2104, 0.7132, 0.9589], ["Sb", "3d", 0.4974, 0.1855, 0.875], ["S", "3d", 0.1315, 0.5104, 0.2173], ["S", "3d", 0.1982, 0.1653, 0.2516], ["S", "3d", 0.4914, 0.3462, 0.616], ["O", "3d", 0.0099, 0.8146, 0.4279], ["O", "3d", 0.0217, 0.8811, 0.1436], ["O", "3d", 0.0553, 0.4483, 0.324], ["O", "3d", 0.1313, 0.4703, 0.0436], ["O", "3d", 0.1252, 0.5918, 0.1879], ["O", "3d", 0.2105, 0.0871, 0.2781], ["O", "3d", 0.2157, 0.5335, 0.307], ["O", "3d", 0.2776, 0.2361, 0.1654], ["O", "3d", 0.4096, 0.3498, 0.5933], ["O", "3d", 0.4697, 0.2518, 0.6199], ["O", "3d", 0.5344, 0.3877, 0.7869], ["O", "3d", 0.5526, 0.3915, 0.4669], ["F", "3d", 0.0662, 0.2673, 0.378], ["F", "3d", 0.0955, 0.6386, 0.8425], ["F", "3d", 0.1009, 0.0297, 0.8243], ["F", "3d", 0.1088, 0.2364, 0.7052], ["F", "3d", 0.1516, 0.7605, 0.1002], ["F", "3d", 0.2001, 0.4282, 0.7676], ["F", "3d", 0.2352, 0.6484, 0.6435], ["F", "3d", 0.2476, 0.0599, 0.633], ["F", "3d", 0.3809, 0.162, 0.966], ["F", "3d", 0.4278, 0.089, 0.7076], ["F", "3d", 0.4777, 0.0889, 0.0373], ["F", "3d", 0.5638, 0.2652, 0.2198]], "relaxed_in": "PBE", "starting_structure": "one from the Crystallography Open Database (Waskowska and Lis, Acta Crystallographica C (39,1983-), 1988), to which we added H by geometry, and in which we moved one misplaced Sb site"}, "values": {"electronic_permittivity": 2.51, "static_permittivity": 10.2, "refractive_index": 1.585, "birefringence": 0.016, "lowest_optical_vibration_at_Γ_in_cm⁻¹": 23, "highest_vibration_at_Γ_without_the_longitudinal_shift_in_cm⁻¹": 3366, "highest_vibration_at_Γ_with_the_longitudinal_shift_in_cm⁻¹": 3366}, "notes_on_the_results": {"notes": ["Electronic permittivity ε∞, with the ions held: 2.50 in the plane of a and b and 2.55 along c, with a mean of 2.51. Well below the gap and above the vibrations, the mean gives a refractive index of 1.585, and the birefringence is 0.016, with the higher index for a field along c.", "Born charges in e, as means over directions, with their range over an element's sites: N −0.69 to −0.60, H +0.43 to +0.63, Sb +3.41 to +3.66, S +3.56 to +3.60, O −1.67 to −1.56, F −1.21 to −1.00.", "Static permittivity, with the ions free and the cell held: 10.5 in the plane of a and b and 9.60 along c, with a mean of 10.2. Of the 7.66 that the ions add to the mean, 0.40 comes from the vibration at 108 cm⁻¹ (kinetic energy 37% O, 27% N and 17% F). The lowest vibration that adds 0.1 or more is at 23 cm⁻¹ (29% F, 28% O and 28% Sb), and adds 0.12. The polar vibrations' mean frequency, weighted by what each adds and taken over inverse squares, is 80 cm⁻¹.", "Optical vibrations at Γ, without the longitudinal shift, run from 23 to 3366 cm⁻¹, and number 546. The lowest one's kinetic energy is 29% F, 28% O and 28% Sb, and the highest one's 92% H. With the field that a long polar wave brings, the highest frequency in any direction is 3366 cm⁻¹."]}, "run_times": {"this_calculation": ["Our DFT code, PBE DFPT Γ-point phonons, permittivity and Born charges with their ground state (183 atoms, 9 k-points): 18 h on 16 vCPUs (AMD EPYC)."]}}